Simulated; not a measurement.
{"formula": "SrPtCuAl5", "space_group": "Imm2", "property": "optical response and colour of a metal", "method": {"name": "r²SCAN", "program": "dft", "known_error": "In our tests on 21 metals, its reflectance near 633 nm missed the measured one by 4 percentage points in the median, but by 19 to 28 in copper, TiN and AuAl₂, and in an earlier test by 38 in VN."}, "notes": ["The spectrum is that of independent particles, without local fields or spin–orbit coupling. The free electrons' damping isn't calculated, but taken as 0.1 eV. The transitions between bands are smeared by 0.1 eV, and their lifetimes, which would smooth peaks and dips, are left out.", "A reflectance is a flat surface's at normal incidence, and the colour is that of its mirror reflection in daylight. They and ε are means over polarisations. The film is free-standing and has that mean ε, and the sunlight is AM1.5G. The sphere is far smaller than the wavelength, and a value for a range is a mean over photon energy. The dip is the lowest clear local minimum from 390 to 750 nm, and its place is only rough.", "The lowest plasmon is taken as the first energy at which ε₁ rises through zero with an ε₂ under 2, or under 5 if that zero is sharp. The strongest peak of energy loss can lie far higher. Over 8 eV ε₁ often grazes zero, so the plasmon can be many eV wide, and another zero could have counted. Its energy hasn't been tested against measurement."], "structure": {"cell": {"a": 4.074, "b": 7.295, "c": 9.907}, "sites": [["Sr", "2a", 0, 0, 0], ["Pt", "2b", 0, 0.5, 0.2342], ["Cu", "2b", 0, 0.5, 0.7543], ["Al", "2b", 0, 0.5, 0.9909], ["Al", "4d", 0, 0.1861, 0.3422], ["Al", "4d", 0, 0.1887, 0.6547]], "relaxed_in": "r²SCAN", "starting_structure": "a calculated one from the Open Quantum Materials Database"}, "values": {"unscreened_plasma_energy_of_free_electrons_eV": 5.03, "least_unscreened_plasma_energy_over_polarisations_eV": 4.64, "polarisation_of_plasmon_and_onset": "along a", "lowest_plasmon_eV": 14.45, "interband_onset_eV": null, "reflectance_percent": {"450 nm": 61, "550 nm": 57, "633 nm": 56, "650 nm": 55}, "permittivity_at_633_nm": {"ε1": 1.6, "ε2": 25}, "dip_in_reflectance": {"wavelength_nm": 720, "reflectance_percent": 53}, "interband_ε2": {"0.5 eV": 26, "0.75 eV": 35, "1 eV": 29, "1.25 eV": 27, "1.5 eV": 24, "2 eV": 24, "3 eV": 15, "5 eV": 5.3}, "colour_CIELAB": {"L*": 80, "a*": -1, "b*": -3, "C*": 3}, "sunlight_absorbed_by_an_opaque_piece_percent": 39, "daylight_through_a_10_nm_film_percent": 18, "width_of_hyperbolic_range_eV": 0.0, "absorption_of_a_small_sphere_in_water_um2_per_um3": {"400 to 700 nm": 12, "700 to 1350 nm": 5.5}, "mean_interband_ε2_from_800_to_2500_nm": 29}, "ground_state": {"method": "r²SCAN", "program": "dft", "energy_above_hull_meV_per_atom": 9, "magnetic_order": "none"}, "notes_on_the_results": {"notes": ["The free electrons' plasma energy is 5.03 eV (5.6 along a, 4.8 along b and 4.6 along c). The plasmon is given for light polarised along a, where the crystal conducts best. That polarisation's ε₁ first rises through zero at 1.72 eV, but with an ε₂ of 16 that is too damped to count as a plasmon. The lowest zero that is sharp, or has little loss, is the plasmon at 14.45 eV.", "Up to 8 eV, the mean ε₂ of the transitions between bands has a local peak of 36 at 0.8 eV. For light polarised along a, the ε₂ of the transitions between bands is already over 1 at 0.3 eV, the lowest energy that is looked at, so no onset is given. A clear window, in which it stays under 1 just above the plasmon, is looked for only where the plasmon lies under 5 eV.", "At 633 nm, by axis, ε is 5.0 + 20i along a, 2.7 + 24i along b and −3.0 + 31i along c. Depending on the polarisation, it reflects 50% along a, 55% along b and 62% along c, a contrast of 12 points.", "The absorption of a small sphere of it in water has no strong, clear peak between 0.5 and 5 eV, but rises to 93 μm² per μm³ by 5 eV. The sphere's plasmon needs ε₁ near −3.5 and a small ε₂.", "From 0.96 eV to 1.72 eV, ε₁ is negative for one polarisation and positive for another, and that is the widest of several such stretches. But to count as hyperbolic it has to be larger in size than ε₂ in both, and no such range is 0.05 eV wide. Within that stretch it comes nearest at 1.24 eV, where ε is −16 + 30i along a, −1.8 + 26i along b and 13 + 28i along c."]}, "run_times": {"this_property": ["r²SCAN single point with independent-particle optics (8 atoms, 432 k-points, 216-point k-mesh for the optics, 86 bands, k·p interpolation between the k-points): 54 s on 4 vCPUs (AMD EPYC)."]}}